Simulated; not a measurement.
{"series": "Ions by the loss of H from BH3L (L neutral), in the gas", "what_changes": "the ligand L", "about": "These values are gathered from the members' own records, and the series may have further members that aren't given here. A pair of members is compared in the methods that have both. The methods disagree on it if two put it in opposite orders, each by more than any stated margin, and it's otherwise too close to tell if one is within that margin. Signs are counted likewise. A percentage is null where the mean size is within the margin. Agreement between methods doesn't show that they're right.", "quantities": [{"quantity": "the threshold at 0 K of dissociative attachment, with the electron on what is lost, in eV", "methods_and_checks": ["A threshold is the least energy that an electron has to bring for the parts at rest, with no barrier or resonance calculated, and a negative one means that the step gives out energy. Single points in PySCF, in a triple-zeta basis with diffuse functions (quadruple zeta for CCSD(T)), on ωB97X-D3(BJ) structures, with a shared spin–orbit shift and, unless the value is vertical, zero-point energy. A member may never have been made. Each ion has the lowest form that any start reached. Other isomers weren't searched for, and may lie lower. Thresholds of attachment aren't checked against measurements."], "members": [{"member": "e⁻ + BH3(CO) → BH2(CO) + H⁻ (L = CO, carbonyl)", "ωB97M-V": 2.54, "PBE0-D3(BJ)": 2.58, "r²SCAN-D4": 2.48, "B2GP-PLYP-D3(BJ)": 2.71, "CCSD(T)": 2.61}, {"member": "e⁻ + BH3(PH3) → BH2(PH3) + H⁻ (L = PH3, phosphine)", "ωB97M-V": 3.18, "PBE0-D3(BJ)": 3.17, "r²SCAN-D4": 3.02, "B2GP-PLYP-D3(BJ)": 3.33, "CCSD(T)": 3.19}, {"member": "e⁻ + BH3(PMe3) → BH2(PMe3) + H⁻ (L = PMe3, trimethylphosphine)", "ωB97M-V": 3.22, "PBE0-D3(BJ)": 3.21, "r²SCAN-D4": 3.07, "B2GP-PLYP-D3(BJ)": 3.36, "CCSD(T)": 3.2}, {"member": "e⁻ + BH3(AsH3) → BH2(AsH3) + H⁻ (L = AsH3, arsine)", "ωB97M-V": 3.34, "PBE0-D3(BJ)": 3.31, "r²SCAN-D4": 3.15, "B2GP-PLYP-D3(BJ)": 3.48, "CCSD(T)": 3.32}, {"member": "e⁻ + BH3(NH3) → BH2(NH3) + H⁻ (L = NH3, ammine)", "ωB97M-V": 3.61, "PBE0-D3(BJ)": 3.57, "r²SCAN-D4": 3.43, "B2GP-PLYP-D3(BJ)": 3.75, "CCSD(T)": 3.6}, {"member": "e⁻ + BH3(NHMe2) → BH2(NHMe2) + H⁻ (L = NHMe2, dimethylamine)", "ωB97M-V": 3.61, "PBE0-D3(BJ)": 3.56, "r²SCAN-D4": 3.42, "B2GP-PLYP-D3(BJ)": 3.74, "CCSD(T)": 3.6}, {"member": "e⁻ + BH3(NMe3) → BH2(NMe3) + H⁻ (L = NMe3, trimethylamine)", "ωB97M-V": 3.63, "PBE0-D3(BJ)": 3.57, "r²SCAN-D4": 3.43, "B2GP-PLYP-D3(BJ)": 3.76, "CCSD(T)": 3.61}, {"member": "e⁻ + BH3(py) → BH2(py) + H⁻ (L = py, pyridine)", "ωB97M-V": 2.21, "PBE0-D3(BJ)": 2.26, "r²SCAN-D4": 2.16, "B2GP-PLYP-D3(BJ)": 2.54, "CCSD(T)": 2.3}, {"member": "e⁻ + BH3(NCMe) → BH2(NCMe) + H⁻ (L = NCMe, acetonitrile)", "ωB97M-V": 2.43, "PBE0-D3(BJ)": 2.42, "r²SCAN-D4": 2.29, "B2GP-PLYP-D3(BJ)": 2.66, "CCSD(T)": 2.55}, {"member": "e⁻ + BH3(OH2) → BH2(OH2) + H⁻ (L = OH2, aqua)", "ωB97M-V": 3.66, "PBE0-D3(BJ)": 3.62, "r²SCAN-D4": 3.49, "B2GP-PLYP-D3(BJ)": 3.8, "CCSD(T)": 3.66}, {"member": "e⁻ + BH3(OMe2) → BH2(OMe2) + H⁻ (L = OMe2, dimethyl ether)", "ωB97M-V": 3.64, "PBE0-D3(BJ)": 3.59, "r²SCAN-D4": 3.46, "B2GP-PLYP-D3(BJ)": 3.77, "CCSD(T)": 3.63}, {"member": "e⁻ + BH3(thf) → BH2(thf) + H⁻ (L = thf, tetrahydrofuran)", "ωB97M-V": 3.6, "PBE0-D3(BJ)": 3.55, "r²SCAN-D4": 3.42, "B2GP-PLYP-D3(BJ)": 3.74, "CCSD(T)": 3.61}, {"member": "e⁻ + BH3(SMe2) → BH2(SMe2) + H⁻ (L = SMe2, dimethyl sulfide)", "ωB97M-V": 3.29, "PBE0-D3(BJ)": 3.26, "r²SCAN-D4": 3.1, "B2GP-PLYP-D3(BJ)": 3.43, "CCSD(T)": 3.31}], "agreement": {"margin": 0.05, "all methods": {"on_each_member's_sign": {"agree": 13, "disagree": 0}, "on_each_pair's_order": {"agree": 59, "disagree": 0, "too_close_to_tell": 19}}, "PBE0-D3(BJ) against ωB97M-V": {"on_each_member's_sign": {"agree": 13, "disagree": 0}, "on_each_pair's_order": {"agree": 61, "disagree": 0, "too_close_to_tell": 17}, "mean_difference": -0.0223, "mean_absolute_difference_as_percent_of_the_mean_size": 1.1, "mean_absolute_difference_in_changes_between_members_as_percent_of_their_mean_size": 6.8}, "r²SCAN-D4 against ωB97M-V": {"on_each_member's_sign": {"agree": 13, "disagree": 0}, "on_each_pair's_order": {"agree": 61, "disagree": 0, "too_close_to_tell": 17}, "mean_difference": -0.157, "mean_absolute_difference_as_percent_of_the_mean_size": 4.9, "mean_absolute_difference_in_changes_between_members_as_percent_of_their_mean_size": 8.9}, "B2GP-PLYP-D3(BJ) against ωB97M-V": {"on_each_member's_sign": {"agree": 13, "disagree": 0}, "on_each_pair's_order": {"agree": 61, "disagree": 0, "too_close_to_tell": 17}, "mean_difference": 0.162, "mean_absolute_difference_as_percent_of_the_mean_size": 5.0, "mean_absolute_difference_in_changes_between_members_as_percent_of_their_mean_size": 8.8}, "CCSD(T) against ωB97M-V": {"on_each_member's_sign": {"agree": 13, "disagree": 0}, "on_each_pair's_order": {"agree": 61, "disagree": 0, "too_close_to_tell": 17}, "mean_difference": 0.0177, "mean_absolute_difference_as_percent_of_the_mean_size": 1.0, "mean_absolute_difference_in_changes_between_members_as_percent_of_their_mean_size": 8.8}}}, {"quantity": "the threshold at 0 K of dissociative ionisation, in eV", "methods_and_checks": ["A threshold is the least energy that an electron has to bring for the parts at rest, with no barrier or resonance calculated, and a negative one means that the step gives out energy. Single points in PySCF, in a triple-zeta basis with diffuse functions (quadruple zeta for CCSD(T)), on ωB97X-D3(BJ) structures, with a shared spin–orbit shift and, unless the value is vertical, zero-point energy. A member may never have been made. Each ion has the lowest form that any start reached. Other isomers weren't searched for, and may lie lower. The check that follows covers only the members that are marked as within it. On 16 measured thresholds of dissociative ionisation (of halomethanes, three hydrides and three carbonyls), ωB97M-V is off by a mean of 0.25 eV (2.1%), which passes the limit of 3% that was set beforehand, as do its trends."], "members": [{"member": "e⁻ + BH3(CO) → BH2(CO)⁺ + H + 2 e⁻ (L = CO, carbonyl)", "ωB97M-V": 11.89, "PBE0-D3(BJ)": 12.03, "r²SCAN-D4": 12.14, "B2GP-PLYP-D3(BJ)": 11.73, "CCSD(T)": 11.79}, {"member": "e⁻ + BH3(PH3) → BH2(PH3)⁺ + H + 2 e⁻ (L = PH3, phosphine)", "ωB97M-V": 10.57, "PBE0-D3(BJ)": 10.59, "r²SCAN-D4": 10.66, "B2GP-PLYP-D3(BJ)": 10.41, "CCSD(T)": 10.54}, {"member": "e⁻ + BH3(PMe3) → BH2(PMe3)⁺ + H + 2 e⁻ (L = PMe3, trimethylphosphine)", "ωB97M-V": 9.74, "PBE0-D3(BJ)": 9.7, "r²SCAN-D4": 9.77, "B2GP-PLYP-D3(BJ)": 9.58, "CCSD(T)": 9.73}, {"member": "e⁻ + BH3(AsH3) → BH2(AsH3)⁺ + H + 2 e⁻ (L = AsH3, arsine)", "ωB97M-V": 10.54, "PBE0-D3(BJ)": 10.55, "r²SCAN-D4": 10.62, "B2GP-PLYP-D3(BJ)": 10.41, "CCSD(T)": 10.52}, {"member": "e⁻ + BH3(NH3) → BH2(NH3)⁺ + H + 2 e⁻ (L = NH3, ammine)", "ωB97M-V": 9.92, "PBE0-D3(BJ)": 9.92, "r²SCAN-D4": 9.97, "B2GP-PLYP-D3(BJ)": 9.81, "CCSD(T)": 9.94}, {"member": "e⁻ + BH3(NHMe2) → BH2(NHMe2)⁺ + H + 2 e⁻ (L = NHMe2, dimethylamine)", "ωB97M-V": 9.55, "PBE0-D3(BJ)": 9.53, "r²SCAN-D4": 9.59, "B2GP-PLYP-D3(BJ)": 9.42, "CCSD(T)": 9.58}, {"member": "e⁻ + BH3(NMe3) → BH2(NMe3)⁺ + H + 2 e⁻ (L = NMe3, trimethylamine)", "ωB97M-V": 9.44, "PBE0-D3(BJ)": 9.41, "r²SCAN-D4": 9.47, "B2GP-PLYP-D3(BJ)": 9.31, "CCSD(T)": 9.47}, {"member": "e⁻ + BH3(py) → BH2(py)⁺ + H + 2 e⁻ (L = py, pyridine)", "ωB97M-V": 8.99, "PBE0-D3(BJ)": 9.0, "r²SCAN-D4": 9.08, "B2GP-PLYP-D3(BJ)": 8.88, "CCSD(T)": 9.04}, {"member": "e⁻ + BH3(OH2) → BH2(OH2)⁺ + H + 2 e⁻ (L = OH2, aqua)", "ωB97M-V": 9.94, "PBE0-D3(BJ)": 9.93, "r²SCAN-D4": 9.99, "B2GP-PLYP-D3(BJ)": 9.85, "CCSD(T)": 9.97}, {"member": "e⁻ + BH3(OMe2) → BH2(OMe2)⁺ + H + 2 e⁻ (L = OMe2, dimethyl ether)", "ωB97M-V": 9.29, "PBE0-D3(BJ)": 9.28, "r²SCAN-D4": 9.34, "B2GP-PLYP-D3(BJ)": 9.16, "CCSD(T)": 9.32}, {"member": "e⁻ + BH3(thf) → BH2(thf)⁺ + H + 2 e⁻ (L = thf, tetrahydrofuran)", "ωB97M-V": 8.94, "PBE0-D3(BJ)": 8.91, "r²SCAN-D4": 8.95, "B2GP-PLYP-D3(BJ)": 8.81, "CCSD(T)": 8.98}, {"member": "e⁻ + BH3(SMe2) → BH2(SMe2)⁺ + H + 2 e⁻ (L = SMe2, dimethyl sulfide)", "ωB97M-V": 9.84, "PBE0-D3(BJ)": 9.82, "r²SCAN-D4": 9.87, "B2GP-PLYP-D3(BJ)": 9.72, "CCSD(T)": 9.88}], "agreement": {"margin": 0.05, "all methods": {"on_each_member's_sign": {"agree": 12, "disagree": 0}, "on_each_pair's_order": {"agree": 63, "disagree": 0, "too_close_to_tell": 3}}, "PBE0-D3(BJ) against ωB97M-V": {"on_each_member's_sign": {"agree": 12, "disagree": 0}, "on_each_pair's_order": {"agree": 63, "disagree": 0, "too_close_to_tell": 3}, "mean_difference": 0.00167, "mean_absolute_difference_as_percent_of_the_mean_size": 0.3, "mean_absolute_difference_in_changes_between_members_as_percent_of_their_mean_size": 4.9}, "r²SCAN-D4 against ωB97M-V": {"on_each_member's_sign": {"agree": 12, "disagree": 0}, "on_each_pair's_order": {"agree": 63, "disagree": 0, "too_close_to_tell": 3}, "mean_difference": 0.0667, "mean_absolute_difference_as_percent_of_the_mean_size": 0.7, "mean_absolute_difference_in_changes_between_members_as_percent_of_their_mean_size": 6.6}, "B2GP-PLYP-D3(BJ) against ωB97M-V": {"on_each_member's_sign": {"agree": 12, "disagree": 0}, "on_each_pair's_order": {"agree": 63, "disagree": 0, "too_close_to_tell": 3}, "mean_difference": -0.13, "mean_absolute_difference_as_percent_of_the_mean_size": 1.3, "mean_absolute_difference_in_changes_between_members_as_percent_of_their_mean_size": 2.7}, "CCSD(T) against ωB97M-V": {"on_each_member's_sign": {"agree": 12, "disagree": 0}, "on_each_pair's_order": {"agree": 63, "disagree": 0, "too_close_to_tell": 3}, "mean_difference": 0.00917, "mean_absolute_difference_as_percent_of_the_mean_size": 0.4, "mean_absolute_difference_in_changes_between_members_as_percent_of_their_mean_size": 5.0}}}, {"quantity": "the threshold at 0 K of dissociative attachment, with the electron on what remains, in eV", "methods_and_checks": ["A threshold is the least energy that an electron has to bring for the parts at rest, with no barrier or resonance calculated, and a negative one means that the step gives out energy. Single points in PySCF, in a triple-zeta basis with diffuse functions (quadruple zeta for CCSD(T)), on ωB97X-D3(BJ) structures, with a shared spin–orbit shift and, unless the value is vertical, zero-point energy. A member may never have been made. Each ion has the lowest form that any start reached. Other isomers weren't searched for, and may lie lower. Thresholds of attachment aren't checked against measurements."], "members": [{"member": "e⁻ + BH3(CO) → BH2(CO)⁻ + H (L = CO, carbonyl)", "ωB97M-V": 2.18, "PBE0-D3(BJ)": 2.08, "r²SCAN-D4": 2.12, "B2GP-PLYP-D3(BJ)": 2.15, "CCSD(T)": 2.15}, {"member": "e⁻ + BH3(PH3) → BH2(PH3)⁻ (rearranged) + H (L = PH3, phosphine)", "note": "BH2(PH3)⁻ has 1 stretched or broken P–H bond (2.62 Å) and 1 new B–H contact at a bonding distance (1.23 Å). So this value isn't comparable with an intact ion's.", "ωB97M-V": 0.98, "PBE0-D3(BJ)": 0.99, "r²SCAN-D4": 1.02, "B2GP-PLYP-D3(BJ)": 1.03, "CCSD(T)": 0.97}, {"member": "e⁻ + BH3(PMe3) → BH2(PMe3)⁻ + H (L = PMe3, trimethylphosphine)", "ωB97M-V": 4.02, "PBE0-D3(BJ)": 3.91, "r²SCAN-D4": 3.88, "B2GP-PLYP-D3(BJ)": 3.93, "CCSD(T)": 3.88}, {"member": "e⁻ + BH3(AsH3) → BH2(AsH3)⁻ (rearranged) + H (L = AsH3, arsine)", "note": "BH2(AsH3)⁻ has 1 stretched or broken As–H bond (2.79 Å) and 1 new B–H contact at a bonding distance (1.22 Å). So this value isn't comparable with an intact ion's.", "ωB97M-V": 0.54, "PBE0-D3(BJ)": 0.54, "r²SCAN-D4": 0.54, "B2GP-PLYP-D3(BJ)": 0.57, "CCSD(T)": 0.55}, {"member": "e⁻ + BH3(NH3) → BH2(NH3)⁻ (as loosely held pieces) + H (L = NH3, ammine)", "note": "BH2(NH3)⁻ has 1 stretched or broken N–H bond (2.76 Å). Without the long bond, its pieces are BH4N (Hirshfeld charge -0.38) and H (Hirshfeld charge -0.62). So this value isn't comparable with an intact ion's.", "ωB97M-V": 2.7, "PBE0-D3(BJ)": 2.78, "r²SCAN-D4": 2.73, "B2GP-PLYP-D3(BJ)": 2.8, "CCSD(T)": 2.78}, {"member": "e⁻ + BH3(py) → BH2(py)⁻ + H (L = py, pyridine)", "ωB97M-V": 2.55, "PBE0-D3(BJ)": 2.46, "r²SCAN-D4": 2.46, "B2GP-PLYP-D3(BJ)": 2.53, "CCSD(T)": 2.49}, {"member": "e⁻ + BH3(OH2) → BH2(OH2)⁻ (as loosely held pieces) + H (L = OH2, aqua)", "note": "BH2(OH2)⁻ has 2 stretched or broken O–H bonds (2.11, 2.87 Å) and 1 new H–H contact at a bonding distance (0.76 Å). Without the long bonds, its pieces are BH2O (Hirshfeld charge -0.93) and H2 (Hirshfeld charge -0.07). So this value isn't comparable with an intact ion's.", "ωB97M-V": 0.86, "PBE0-D3(BJ)": 0.9, "r²SCAN-D4": 0.77, "B2GP-PLYP-D3(BJ)": 0.76, "CCSD(T)": 0.84}, {"member": "e⁻ + BH3(thf) → BH2(thf)⁻ (as loosely held pieces) + H (L = thf, tetrahydrofuran)", "note": "BH2(thf)⁻ has 1 stretched or broken B–O bond (4.86 Å). Without the long bond, its pieces are BH2 (Hirshfeld charge -0.88) and C4H8O (Hirshfeld charge -0.12). So this value isn't comparable with an intact ion's. The methods disagree on the spin of BH2(thf)⁻: the singlet is lower in ωB97M-V, by up to 0.06 eV. The relaxed BH2(thf)⁻ is taken as the triplet in every method.", "ωB97M-V": 4.83, "PBE0-D3(BJ)": 4.53, "r²SCAN-D4": 4.41, "B2GP-PLYP-D3(BJ)": 4.81, "CCSD(T)": 4.78}, {"member": "e⁻ + BH3(SMe2) → BH2(SMe2)⁻ (rearranged) + H (L = SMe2, dimethyl sulfide)", "note": "BH2(SMe2)⁻ has 1 stretched or broken C–S bond (2.97 Å) and 1 new B–C contact at a bonding distance (1.63 Å). So this value isn't comparable with an intact ion's. That form came from a start with a ligand already split, which anions with most other ligands didn't have.", "ωB97M-V": 0.48, "PBE0-D3(BJ)": 0.51, "r²SCAN-D4": 0.52, "B2GP-PLYP-D3(BJ)": 0.47, "CCSD(T)": 0.45}], "agreement": {"margin": 0.05, "all methods": {"on_each_member's_sign": {"agree": 9, "disagree": 0}, "on_each_pair's_order": {"agree": 35, "disagree": 0, "too_close_to_tell": 1}}, "PBE0-D3(BJ) against ωB97M-V": {"on_each_member's_sign": {"agree": 9, "disagree": 0}, "on_each_pair's_order": {"agree": 35, "disagree": 0, "too_close_to_tell": 1}, "mean_difference": -0.0489, "mean_absolute_difference_as_percent_of_the_mean_size": 4.0, "mean_absolute_difference_in_changes_between_members_as_percent_of_their_mean_size": 7.0}, "r²SCAN-D4 against ωB97M-V": {"on_each_member's_sign": {"agree": 9, "disagree": 0}, "on_each_pair's_order": {"agree": 35, "disagree": 0, "too_close_to_tell": 1}, "mean_difference": -0.0767, "mean_absolute_difference_as_percent_of_the_mean_size": 4.8, "mean_absolute_difference_in_changes_between_members_as_percent_of_their_mean_size": 8.2}, "B2GP-PLYP-D3(BJ) against ωB97M-V": {"on_each_member's_sign": {"agree": 9, "disagree": 0}, "on_each_pair's_order": {"agree": 36, "disagree": 0}, "mean_difference": -0.01, "mean_absolute_difference_as_percent_of_the_mean_size": 2.4, "mean_absolute_difference_in_changes_between_members_as_percent_of_their_mean_size": 4.1}, "CCSD(T) against ωB97M-V": {"on_each_member's_sign": {"agree": 9, "disagree": 0}, "on_each_pair's_order": {"agree": 36, "disagree": 0}, "mean_difference": -0.0278, "mean_absolute_difference_as_percent_of_the_mean_size": 2.2, "mean_absolute_difference_in_changes_between_members_as_percent_of_their_mean_size": 3.6}}}]}